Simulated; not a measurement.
{"material": "amorphous Al₅₉Nb₄₁ oxide", "family": "amorphous high-κ oxides", "design": {"base": "Al", "second": "Nb", "second_percent": 41, "third": null, "third_percent": 0, "fourth": null, "fourth_percent": 0, "nitrogen": 0}, "nominal_atomic_percent": {"Al": 20.27, "Nb": 14.09, "O": 65.64}, "method": "One cell of this glass, which learned potentials quenched from the melt and DFT then relaxed. One cell's values scatter about the glass's. Springs kept the hot anions from pairing. So fast a quench leaves more disorder than a real glass has, and the composition may really crystallise or unmix. VASP then calculated the cells in r²SCAN+rVV10 at one k-point, without spin. A cell counts as relaxed if no force is over 0.15 eV/Å. A learned potential proposes how the ions follow a strain or a field, and directions in which it slides are pinned. That can leave one cell's modulus a fifth too high. The moduli are Voigt's averages, an upper bound. Neighbours are counted within 1.32 times the cation's usual distance to its three nearest anions, and their means are over the cations. The mean bond length averages each kind of bond's median. The formation energy is from the elements' crystals and molecules, whose runs had their own cutoff and k-meshes, with no correction. The electrons' responses are plain r²SCAN's. The spectrum is of independent electrons on a finer mesh, with the empty bands raised by HSE06's shift. Tauc's line is fitted where α is 30,000 to 200,000 per cm, and no gap is given where it ends well below the cells' lowest transitions. The index is at 633 nm, from ε∞ in a finite field, with that spectrum's dispersion.", "check_against_measurements": {"summary": "Against measurements on dense films and bulk glasses of oxides and oxynitrides, this method's mean error, and its root-mean-square error in a change, were: density 1% low and 5% (45 cases); Young's modulus 18% low and 21% (29 cases); index 1% high and 3% (34 cases); dielectric constant κ 3% low and 37% (76 cases); Tauc gap 13% low and 23% (31 cases, and 1 with no value). Over amorphous materials of all sorts, they were 1% high and 2% for 50 bond lengths, and 1% high and 13% for 53 coordination numbers. No formation energy or thermal conductivity was compared.", "properties": {"density": {"bar": "met", "least_change_taken_as_resolved": "12%"}, "Young's modulus": {"bar": "missed, with an error in a change of 21% (23% among films), against a bar of 11% and 64% for predicting no change", "least_change_taken_as_resolved": "26%"}, "refractive index": {"bar": "missed, with an error in a change of 4.1% among films, against a bar of 3.5% and 19% for predicting no change", "least_change_taken_as_resolved": "7%"}, "dielectric constant κ": {"bar": "missed, with an error in a change of 37% (45% among films), against a bar of 15% and 90% for predicting no change", "least_change_taken_as_resolved": "57%"}, "Tauc gap": {"bar": "missed, with an error in a change of 23%, against a bar of 9% and 39% for predicting no change", "least_change_taken_as_resolved": "26%"}, "mean bond length": {"bar": "missed, with an error in a change of 2.7% among films, against a bar of 2% and 22% for predicting no change", "least_change_taken_as_resolved": "4%"}, "mean coordination number": {"bar": "missed, with an error in a change of 13% (15% among films), against a bar of 10% and 69% for predicting no change", "least_change_taken_as_resolved": "17%"}}}, "atoms_in_the_cell": {"Al": 20, "Nb": 14, "O": 65}, "density_g_per_cm3": 4.024, "youngs_modulus_gpa": 107.789, "mean_coordination": 5.118, "mean_bond_length_angstrom": 1.888, "formation_energy_ev_per_atom": -3.033, "static_dielectric_constant": 12.159, "refractive_index": 1.938, "tauc_gap_ev": 4.508, "bulk_modulus_gpa": 106.287, "shear_modulus_gpa": 40.492, "electronic_dielectric_constant": 3.618, "hse06_gap_between_levels_at_gamma_ev": 4.251, "failures": [], "structure_from_the_learned_potential": {"cubic_cell_side_angstrom": 10.585, "positions_angstrom": {"Al": [[1.902, 1.238, 1.478], [3.36, 6.464, 7.161], [2.337, 8.755, 7.617], [1.384, 5.911, 3.43], [1.533, 4.333, 6.034], [7.077, 3.514, 6.079], [7.037, 8.744, 5.925], [4.144, 8.173, 4.534], [7.864, 4.715, 9.715], [3.649, 4.487, 1.375], [6.056, 9.807, 3.138], [5.454, 1.946, 4.913], [2.724, 1.662, 6.607], [3.347, 0.627, 3.73], [9.842, 9.833, 7.301], [9.03, 5.309, 2.188], [7.98, 1.083, 7.078], [1.107, 6.261, 0.835], [1.79, 3.372, 9.722], [8.308, 2.859, 1.657]], "Nb": [[5.122, 1.676, 1.527], [3.285, 0.446, 9.14], [3.716, 8.522, 1.094], [0.265, 5.838, 8.598], [0.376, 2.691, 3.391], [1.309, 8.561, 4.74], [10.245, 2.913, 7.629], [9.191, 6.35, 5.825], [4.837, 3.741, 8.672], [6.071, 5.377, 3.679], [0.223, 9.101, 10.502], [6.264, 0.036, 9.742], [9.357, 10.402, 2.449], [5.722, 7.362, 8.851]], "O": [[1.203, 4.29, 4.207], [8.286, 7.769, 5.137], [3.463, 4.06, 10.227], [6.388, 7.695, 7.177], [0.768, 2.725, 1.603], [6.156, 10.561, 1.262], [4.166, 9.771, 10.348], [6.912, 1.601, 5.757], [8.489, 4.398, 0.743], [6.015, 3.591, 4.488], [8.802, 1.231, 1.344], [5.249, 0.852, 3.494], [0.234, 2.413, 9.252], [3.696, 2.824, 2.022], [0.043, 7.116, 10.11], [7.579, 0.919, 8.85], [9.846, 9.565, 9.033], [5.076, 5.151, 2.171], [4.753, 8.597, 2.723], [2.668, 0.044, 7.29], [1.883, 9.568, 9.269], [4.94, 1.652, 10.228], [10.559, 6.124, 2.224], [6.573, 2.742, 1.846], [5.714, 9.213, 4.87], [5.07, 0.141, 8.282], [8.141, 9.88, 6.714], [9.375, 8.953, 1.15], [10.406, 4.737, 6.456], [1.241, 2.536, 6.219], [3.008, 5.155, 6.082], [9.506, 6.981, 7.533], [6.677, 8.826, 9.665], [9.822, 1.273, 3.793], [0.689, 10.542, 1.151], [3.398, 0.266, 1.909], [9.843, 1.019, 7.113], [5.547, 3.38, 7.003], [9.196, 3.698, 2.996], [1.816, 1.423, 3.42], [0.977, 4.922, 10.285], [2.322, 1.636, 10.343], [3.078, 7.941, 6.065], [3.355, 2.34, 8.141], [5.133, 6.622, 4.603], [7.04, 6.205, 9.473], [2.909, 9.669, 4.4], [0.3, 6.75, 4.811], [2.45, 7.334, 3.698], [7.656, 6.045, 2.945], [6.44, 3.678, 9.537], [0.125, 9.38, 3.665], [9.336, 4.567, 8.766], [0.697, 9.066, 6.564], [1.892, 7.953, 0.935], [3.761, 1.668, 5.226], [7.74, 5.108, 5.624], [4.614, 5.581, 8.25], [7.801, 9.894, 3.262], [4.61, 7.235, 0.256], [8.336, 2.919, 7.184], [1.701, 6.901, 7.912], [3.912, 7.948, 8.294], [1.413, 4.224, 8.077], [2.327, 5.458, 1.914]]}}, "structure_relaxed_by_dft": {"cubic_cell_side_angstrom": 10.593, "positions_angstrom": {"Al": [[1.896, 1.279, 1.5], [3.374, 6.476, 7.172], [2.348, 8.77, 7.623], [1.409, 5.916, 3.415], [1.521, 4.347, 6.014], [7.059, 3.503, 6.093], [7.052, 8.743, 5.92], [4.154, 8.175, 4.531], [7.888, 4.715, 9.721], [3.673, 4.511, 1.363], [6.053, 9.827, 3.144], [5.443, 1.936, 4.945], [2.71, 1.679, 6.63], [3.336, 0.622, 3.745], [9.861, 9.841, 7.312], [9.046, 5.301, 2.191], [7.988, 1.073, 7.082], [1.113, 6.252, 0.817], [1.848, 3.366, 9.638], [8.318, 2.853, 1.67]], "Nb": [[5.113, 1.689, 1.546], [3.275, 0.449, 9.178], [3.706, 8.53, 1.098], [0.271, 5.868, 8.612], [0.366, 2.689, 3.439], [1.317, 8.551, 4.747], [10.228, 2.93, 7.607], [9.193, 6.327, 5.8], [4.865, 3.736, 8.686], [6.09, 5.375, 3.712], [0.233, 9.114, 10.547], [6.261, 0.058, 9.764], [9.363, 10.408, 2.471], [5.741, 7.359, 8.85]], "O": [[1.244, 4.303, 4.188], [8.282, 7.753, 5.13], [3.5, 4.092, 10.214], [6.407, 7.704, 7.183], [0.729, 2.725, 1.646], [6.142, 10.586, 1.27], [4.181, 9.792, 10.377], [6.921, 1.585, 5.756], [8.508, 4.389, 0.743], [5.988, 3.581, 4.501], [8.794, 1.22, 1.358], [5.237, 0.858, 3.509], [0.283, 2.414, 9.207], [3.666, 2.838, 1.992], [0.028, 7.096, 10.124], [7.591, 0.895, 8.854], [9.9, 9.568, 9.043], [5.091, 5.139, 2.202], [4.761, 8.607, 2.716], [2.669, 0.064, 7.321], [1.921, 9.561, 9.299], [4.945, 1.686, 10.242], [10.584, 6.104, 2.213], [6.576, 2.751, 1.851], [5.717, 9.224, 4.878], [5.055, 0.192, 8.298], [8.161, 9.874, 6.716], [9.396, 8.933, 1.178], [10.353, 4.674, 6.349], [1.23, 2.544, 6.199], [2.999, 5.171, 6.096], [9.531, 6.977, 7.496], [6.634, 8.848, 9.677], [9.817, 1.257, 3.826], [0.688, 10.575, 1.151], [3.389, 0.279, 1.922], [9.847, 1.024, 7.113], [5.51, 3.314, 7.001], [9.197, 3.696, 3.017], [1.817, 1.435, 3.427], [1.029, 4.914, 10.259], [2.328, 1.657, 10.375], [3.085, 7.951, 6.07], [3.27, 2.39, 8.188], [5.151, 6.634, 4.62], [7.056, 6.205, 9.495], [2.91, 9.665, 4.401], [0.315, 6.751, 4.798], [2.48, 7.337, 3.695], [7.682, 6.029, 2.968], [6.484, 3.666, 9.519], [0.138, 9.39, 3.675], [9.354, 4.58, 8.749], [0.715, 9.084, 6.573], [1.859, 7.97, 0.934], [3.748, 1.653, 5.249], [7.693, 5.108, 5.64], [4.652, 5.577, 8.231], [7.799, 9.888, 3.257], [4.571, 7.226, 0.26], [8.308, 2.914, 7.218], [1.709, 6.927, 7.921], [3.932, 7.952, 8.303], [1.371, 4.269, 8.024], [2.355, 5.49, 1.893]]}}, "run_times": ["melt and quench on the learned potential PET-MAD-S 1.6 (with VASP's single points, to correct its pressure), 6 runs (99 atoms): 4,131 to 8,561 s each on 4 vCPUs (AMD EPYC, Intel Xeon).", "r²SCAN+rVV10 relaxation in VASP, 6 runs (99 atoms): 363 to 1,526 s each on 16 vCPUs (AMD EPYC).", "r²SCAN response to a field in VASP, 4 runs (99 atoms): 1,070 to 2,387 s each on 16 vCPUs (AMD EPYC, Intel Xeon).", "r²SCAN+rVV10 force constants in VASP, 4 runs (99 atoms): 497 to 688 s each on 16 vCPUs (AMD EPYC).", "r²SCAN+rVV10 elastic constants in VASP, 6 runs (99 atoms): 537 to 1,365 s each on 16 vCPUs (AMD EPYC, Intel Xeon).", "HSE06 levels in VASP, 4 runs (99 atoms): 109 to 244 s each on 16 vCPUs (AMD EPYC, Intel Xeon).", "r²SCAN optical spectrum in VASP, 4 runs (99 atoms): 802 to 1,163 s each on 16 vCPUs (AMD EPYC, Intel Xeon)."]}